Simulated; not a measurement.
{"material": "amorphous Y₀.₇Ti₀.₃O₁.₆₅ on 4H-SiC", "family": "amorphous insulators on GaN and silicon carbide", "design": {"channel": "4H-SiC", "host": "Y", "guest": "Ti", "share": 0.3, "nitrogen": 0}, "what": "one cell of amorphous Y₀.₇Ti₀.₃O₁.₆₅", "formula": "Ti11Y26O61", "method": "Quenched from the melt with the learned potential PET-MAD, which also gave the vibrations, and relaxed with its cell in r²SCAN (our DFT code). The gap with vibrations is from one snapshot, so its difference from the gap at rest is noisy. A gap is at Γ. It passes over one filled level for every 20 anions, and up to as many empty ones that are spread over fewer than ten atoms. The optical permittivity is from r²SCAN in VASP.", "check_against_measurements": {"summary": "Barriers for holes were compared with 18 photoemission values from three groups, mostly of simple oxides on GaN. A change of insulator within one group's values was 0.63 eV off, against 1.03 eV for predicting no change, but among the metal oxides alone it was hardly better than predicting no change. Barriers for electrons failed the same check (1.6 eV off, no better than no change), and oxynitrides, the interface's own dipole and the other properties are unchecked.", "properties": {"barrier for holes": {"bar": "missed, with an error in a change of 0.63 eV, where 0.5 was allowed and predicting no change gives 1.03", "least_change_taken_as_resolved": "0.65 eV"}}, "failed": {"barrier for electrons": "an error in a change of 1.63 eV, against a bar of 0.50 and 1.60 for predicting no change"}}, "caveats": ["The hybrid's gaps of these glasses can miss those of real films by about 2 eV either way. Silica's is 9.9 eV against a measured 8.9 (Afanas'ev and Stesmans, 2000), and MgO's barriers on GaN are 2.3 eV for holes and 0.1 for electrons, against a measured 1.2 and 2.8 (Supardan and colleagues, 2019)."], "caution": "Some of these results are doubtful; see the notes after them.", "quench_ps": 14.7, "partly_crystallised": false, "density_g_cm3": 4.871, "optical_permittivity_zz": 4.193, "gap_ev": {"r2scan": 3.84, "hse06": 5.097, "dielectric_dependent_pbe0": 5.754, "dielectric_dependent_pbe0_with_vibrations": 5.699}, "cations": {"Ti": {"anions_around": 5.545, "median_bond_angstrom": 1.915}, "Y": {"anions_around": 7.115, "median_bond_angstrom": 2.316}}, "largest_force_left_ev_angstrom": 0.037, "structure_from_learned_potential": {"lattice_angstrom": [[10.94, 0.0, 0.0], [0.0, 10.94, 0.0], [0.0, 0.0, 10.94]], "sites_fractional": [["O", 0.2512, 0.3627, 0.3837], ["Y", 0.043, 0.8374, 0.9726], ["O", 0.6611, 0.73, 0.4105], ["O", 0.8647, 0.5523, 0.2856], ["Y", 0.9241, 0.3398, 0.2779], ["Y", 0.1789, 0.1598, 0.0554], ["O", 0.261, 0.1243, 0.8485], ["Y", 0.1106, 0.4687, 0.9779], ["O", 0.751, 0.3455, 0.3779], ["O", 0.3521, 0.3661, 0.8775], ["Ti", 0.5151, 0.0554, 0.0782], ["O", 0.1796, 0.8431, 0.1586], ["O", 0.0356, 0.0204, 0.0639], ["O", 0.4088, 0.7436, 0.1415], ["O", 0.6539, 0.7362, 0.1472], ["Ti", 0.8694, 0.3114, 0.9497], ["Ti", 0.8374, 0.041, 0.5102], ["Y", 0.5397, 0.1188, 0.535], ["O", 0.65, 0.0943, 0.9883], ["Y", 0.4572, 0.4103, 0.0516], ["O", 0.4564, 0.7525, 0.7648], ["O", 0.2856, 0.537, 0.0716], ["Y", 0.0494, 0.1181, 0.7828], ["Ti", 0.2449, 0.4598, 0.242], ["O", 0.3463, 0.0714, 0.1353], ["O", 0.2412, 0.8168, 0.6138], ["O", 0.6431, 0.4781, 0.1686], ["O", 0.407, 0.766, 0.4245], ["O", 0.426, 0.4565, 0.2557], ["Y", 0.4124, 0.4273, 0.5112], ["Y", 0.0291, 0.54, 0.6435], ["O", 0.2966, 0.281, 0.6191], ["Ti", 0.2496, 0.7029, 0.4756], ["O", 0.0798, 0.4532, 0.2058], ["O", 0.7247, 0.6707, 0.9015], ["O", 0.9204, 0.9082, 0.4444], ["O", 0.0664, 0.6785, 0.4923], ["O", 0.8229, 0.4564, 0.6326], ["O", 0.5053, 0.2709, 0.416], ["Y", 0.525, 0.644, 0.2801], ["Y", 0.1284, 0.2402, 0.4876], ["Ti", 0.2518, 0.7041, 0.0815], ["Ti", 0.7916, 0.7819, 0.7915], ["O", 0.9294, 0.175, 0.4476], ["O", 0.1488, 0.5315, 0.7937], ["O", 0.9053, 0.0128, 0.6587], ["Y", 0.7585, 0.5648, 0.4658], ["O", 0.4603, 0.945, 0.959], ["Y", 0.0368, 0.8578, 0.6123], ["Y", 0.8337, 0.0499, 0.0568], ["O", 0.9031, 0.4759, 0.9735], ["O", 0.6817, 0.9041, 0.7459], ["O", 0.4955, 0.4761, 0.6808], ["O", 0.7081, 0.674, 0.6561], ["O", 0.0567, 0.2775, 0.9377], ["O", 0.5083, 0.5595, 0.9283], ["O", 0.1588, 0.0567, 0.5843], ["Y", 0.032, 0.9769, 0.2748], ["Ti", 0.3579, 0.242, 0.7698], ["O", 0.0003, 0.277, 0.6641], ["O", 0.377, 0.0512, 0.406], ["O", 0.943, 0.722, 0.7275], ["Ti", 0.8684, 0.3047, 0.5666], ["O", 0.2815, 0.5735, 0.5708], ["O", 0.1119, 0.9249, 0.8058], ["Y", 0.6973, 0.1177, 0.7939], ["O", 0.8509, 0.2579, 0.1041], ["Ti", 0.2825, 0.9662, 0.5229], ["Y", 0.3612, 0.2136, 0.2819], ["O", 0.675, 0.9789, 0.481], ["O", 0.5801, 0.5005, 0.4175], ["O", 0.8752, 0.1441, 0.8784], ["O", 0.1911, 0.884, 0.3971], ["O", 0.2355, 0.6243, 0.3076], ["Y", 0.353, 0.5749, 0.7858], ["O", 0.2644, 0.7507, 0.9256], ["Y", 0.541, 0.7556, 0.969], ["O", 0.7401, 0.1887, 0.5973], ["Y", 0.3244, 0.9105, 0.805], ["O", 0.4223, 0.972, 0.6255], ["O", 0.5104, 0.1817, 0.7337], ["O", 0.84, 0.0379, 0.2513], ["O", 0.0736, 0.6548, 0.0634], ["O", 0.2725, 0.3191, 0.1289], ["Y", 0.57, 0.8056, 0.5959], ["Y", 0.7999, 0.6137, 0.0975], ["Y", 0.0323, 0.6585, 0.2765], ["Y", 0.6623, 0.5074, 0.7808], ["O", 0.5325, 0.2454, 0.1696], ["Ti", 0.6064, 0.3664, 0.2939], ["O", 0.9078, 0.7951, 0.197], ["O", 0.5588, 0.9629, 0.2044], ["O", 0.723, 0.3297, 0.8629], ["O", 0.8538, 0.8735, 0.9269], ["Y", 0.3505, 0.902, 0.2572], ["O", 0.9915, 0.4023, 0.4684], ["Y", 0.7344, 0.8727, 0.2908], ["O", 0.1357, 0.1537, 0.2852]]}, "structure_after_r2scan": {"lattice_angstrom": [[10.966, 0.109, 0.069], [0.109, 11.104, -0.298], [0.069, -0.298, 10.688]], "sites_fractional": [["O", 0.251, 0.367, 0.3844], ["Y", 0.0362, 0.8352, 0.9735], ["O", 0.658, 0.7291, 0.4128], ["O", 0.8684, 0.5563, 0.2926], ["Y", 0.9316, 0.3551, 0.2784], ["Y", 0.1747, 0.1558, 0.0616], ["O", 0.2624, 0.1224, 0.8491], ["Y", 0.1148, 0.46, 0.9734], ["O", 0.7555, 0.3543, 0.3792], ["O", 0.3512, 0.3654, 0.871], ["Ti", 0.5162, 0.0553, 0.0736], ["O", 0.1753, 0.8452, 0.155], ["O", 0.0286, 0.0201, 0.0719], ["O", 0.405, 0.742, 0.1397], ["O", 0.6472, 0.7297, 0.1521], ["Ti", 0.8641, 0.3111, 0.9553], ["Ti", 0.8359, 0.044, 0.5003], ["Y", 0.533, 0.1221, 0.5343], ["O", 0.6504, 0.084, 0.9798], ["Y", 0.4623, 0.4067, 0.044], ["O", 0.4558, 0.7492, 0.7627], ["O", 0.2877, 0.5336, 0.0667], ["Y", 0.0501, 0.1206, 0.7837], ["Ti", 0.2482, 0.4597, 0.2409], ["O", 0.3443, 0.0703, 0.134], ["O", 0.2379, 0.8253, 0.6148], ["O", 0.6456, 0.4732, 0.1662], ["O", 0.4057, 0.7742, 0.4219], ["O", 0.4266, 0.4536, 0.2537], ["Y", 0.4153, 0.425, 0.5104], ["Y", 0.0275, 0.545, 0.6412], ["O", 0.3139, 0.2671, 0.6102], ["Ti", 0.2544, 0.7058, 0.4756], ["O", 0.0828, 0.4611, 0.2039], ["O", 0.7276, 0.6712, 0.9057], ["O", 0.9219, 0.9038, 0.4413], ["O", 0.0713, 0.681, 0.4944], ["O", 0.8263, 0.4594, 0.6358], ["O", 0.515, 0.2698, 0.4093], ["Y", 0.5191, 0.6429, 0.281], ["Y", 0.1326, 0.2403, 0.4886], ["Ti", 0.2476, 0.6997, 0.0764], ["Ti", 0.7889, 0.7797, 0.7944], ["O", 0.9347, 0.1721, 0.4463], ["O", 0.1508, 0.5235, 0.7869], ["O", 0.8957, 0.0192, 0.6572], ["Y", 0.7523, 0.5652, 0.4712], ["O", 0.4571, 0.9393, 0.9583], ["Y", 0.033, 0.861, 0.6131], ["Y", 0.8285, 0.0583, 0.0651], ["O", 0.9078, 0.4719, 0.9771], ["O", 0.6806, 0.8998, 0.7471], ["O", 0.502, 0.473, 0.6803], ["O", 0.7067, 0.672, 0.658], ["O", 0.056, 0.2714, 0.9451], ["O", 0.5101, 0.56, 0.9297], ["O", 0.1532, 0.0609, 0.589], ["Y", 0.0326, 0.9829, 0.2786], ["Ti", 0.3607, 0.2324, 0.7693], ["O", 0.9982, 0.2753, 0.6687], ["O", 0.3698, 0.0589, 0.4075], ["O", 0.9442, 0.7262, 0.7301], ["Ti", 0.8694, 0.3034, 0.5689], ["O", 0.2953, 0.5835, 0.5694], ["O", 0.1065, 0.9285, 0.8119], ["Y", 0.7082, 0.1035, 0.7846], ["O", 0.8441, 0.2623, 0.1136], ["Ti", 0.2802, 0.9702, 0.5242], ["Y", 0.3656, 0.2169, 0.2781], ["O", 0.6735, 0.9827, 0.4829], ["O", 0.5767, 0.5022, 0.4164], ["O", 0.8738, 0.1457, 0.8835], ["O", 0.1898, 0.8889, 0.3956], ["O", 0.2374, 0.6279, 0.3053], ["Y", 0.3542, 0.5747, 0.7872], ["O", 0.2633, 0.7447, 0.919], ["Y", 0.5394, 0.7554, 0.9725], ["O", 0.7404, 0.1955, 0.594], ["Y", 0.3206, 0.9065, 0.806], ["O", 0.4206, 0.9727, 0.6267], ["O", 0.517, 0.1764, 0.7404], ["O", 0.8332, 0.0327, 0.2637], ["O", 0.0774, 0.653, 0.0585], ["O", 0.2735, 0.3178, 0.1253], ["Y", 0.5674, 0.8072, 0.5985], ["Y", 0.7994, 0.6115, 0.0996], ["Y", 0.0324, 0.6638, 0.2783], ["Y", 0.6653, 0.5063, 0.7834], ["O", 0.5315, 0.2416, 0.1564], ["Ti", 0.6125, 0.3668, 0.2905], ["O", 0.9011, 0.7848, 0.189], ["O", 0.5605, 0.9653, 0.1994], ["O", 0.7205, 0.3346, 0.8726], ["O", 0.8474, 0.8796, 0.9301], ["Y", 0.348, 0.9063, 0.2504], ["O", 0.9991, 0.3987, 0.4731], ["Y", 0.7306, 0.8671, 0.2906], ["O", 0.1367, 0.1576, 0.2831]]}, "notes_on_the_results": {"known_limit": "Against 12 measured cases on GaN and SiC, ten of this method's conduction edges were within about 0.8 eV, as often high as low. MgO's was about 3 eV too low, and that of an oxide of Al and Ti 1.5 eV too high. So a change in the barrier for electrons between insulators was no better than predicting none. "}, "run_times": ["r²SCAN and HSE06 on the channel's crystal in our DFT code (8 atoms): 8 s on 16 vCPUs (Intel Xeon).", "melt, quench and vibrations of the glass with PET-MAD, 6 runs (98 atoms): 1,587 to 1,662 s each on 4 vCPUs (AMD EPYC).", "r²SCAN relaxation of the glass in our DFT code, 6 runs (98 atoms): 84 to 285 s each on 16 vCPUs (AMD EPYC).", "levels of the glass in our DFT code, once with HSE06 and twice with dielectric-dependent PBE0, 6 runs (98 atoms): 215 to 351 s each on 16 vCPUs (AMD EPYC).", "melt and quench of the insulator on the channel with PET-MAD, 10 runs (278 atoms): 615 to 1,446 s each on 16 vCPUs (AMD EPYC, Intel Xeon).", "r²SCAN relaxation of the stack in our DFT code, 10 runs (374 atoms): 202 to 395 s each on 16 vCPUs (AMD EPYC)."]}